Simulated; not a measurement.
{"formula": "LaUZn2Sb2O2", "space_group": "P4mm", "property": "Bader charges", "method": {"name": "r²SCAN, with Bader's analysis of the density", "program": "our DFT code", "known_error": "In our tests on over 100 crystals, our DFT code's and VASP's mean charges of an element differed by 0.01 e in the median, and by about 0.3 e at most, in perchlorates, where our DFT code's match a calculation with all the electrons."}, "notes": ["Sites are numbered by element in the order of the structure's list, and are given only where an element's atoms differ by 0.05 e or more.", "A Bader charge is not an oxidation state: in a salt it's usually smaller, and in an alloy it also counts how the atoms share the space.", "Our own script averages the atoms' charges, and gives any maximum of the density on a bond between two like atoms of a non-metal or metalloid to those atoms.", "The values leave out spin–orbit coupling.", "The remaining notes are on the crystal's structure and ground state.", "A partly filled 5f shell has several states in r²SCAN, and a calculation can end in one that is up to 0.1 eV per atom above the lowest, with another gap and another ranking of the magnetic orders. In our tests, r²SCAN's volumes for metals with moments on uranium ran from 4% too small to 7% too large.", "r²SCAN puts the filled 5f levels of uranium too high and the empty ones too low, so the real gap may be much wider than r²SCAN's.", "r²SCAN can choose the wrong magnetic order, or give one to a crystal that really has none."], "caution": "The crystal's structure or ground state is in some doubt; see the notes after the results.", "values": {"mean_charges_e": {"La": 1.97, "U": 2.05, "Zn": 0.34, "Sb": -0.98, "O": -1.36}, "charges_of_unlike_sites_e": {"Sb1": -0.94, "Sb2": -1.03}, "mean_basin_volumes_Å3": {"La": 20.3, "U": 21.2, "Zn": 15.8, "Sb": 33.6, "O": 13.2}}, "structure": {"cell": {"a": 4.169, "c": 9.593}, "sites": [["La", "1a", 0, 0, 0], ["U", "1b", 0.5, 0.5, 0.2469], ["Zn", "2c", 0.5, 0, 0.6217], ["Sb", "1a", 0, 0, 0.4419], ["Sb", "1b", 0.5, 0.5, 0.8041], ["O", "2c", 0.5, 0, 0.1292]], "relaxed_in": "r²SCAN", "starting_structure": "a calculated one from the Open Quantum Materials Database"}, "ground_state": {"method": "r²SCAN", "program": "our DFT code", "energy_above_hull_meV_per_atom": 56, "magnetic_order": "antiferromagnetic", "kind_of_order_is_decided_in_this_method": false}, "notes_on_the_results": {"notes": ["The remaining notes are on the crystal's structure and ground state.", "The ground state's moments on uranium are the spins alone, without the orbital moments that spin–orbit coupling brings. The real moments on uranium, and their order, may be quite different, and in many such metals they vanish.", "The magnetic order is undecided, since the lowest states are too close to rank with confidence.", "In its magnetic order, a distortion shifts atoms by up to 0.03 Å, which is averaged out in the structure that is given."]}, "run_times": {"this_property": ["Our DFT code, r²SCAN single point with Bader charges (32 atoms, 160 k-points, spin-polarised): 4.2 min on 16 vCPUs (AMD EPYC)."]}}